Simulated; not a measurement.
{"material": "amorphous Hf₆₄Al₁₈Zr₁₈ oxide", "nominal_atomic_percent": {"Al": 6.19, "Hf": 21.99, "O": 65.64, "Zr": 6.19}, "how_its_cells_were_made": "The learned potential PET-MAD-S 1.6 cooled 6 melts of about 99 atoms (starting temperature 3700 to 4300 K) at 82 to 96 K/ps, with its pressure corrected to DFT's, to 45% of their starting temperature, and then to 300 K in a few ps. VASP, in r²SCAN+rVV10 without spin, then relaxed each glass's atoms and volume at 0 K. Springs kept the hot anions from pairing. So fast a quench leaves more disorder than a real glass has, and the composition may really crystallise or unmix.", "cells": 6, "density": {"method": "The volume that VASP's r²SCAN+rVV10 gave after the learned potential's quench.", "known_error": "It was 4% from the measured density (root mean square) in 45 oxide glasses and dense films.", "g_per_cm3": 7.96}, "thermal_conductivity": {"method": "Calculated by the harmonic theory of Allen and Feldman, in r²SCAN+rVV10 without spin, by our plane-wave PAW DFT code. That relaxed each cell's atoms again at its volume, to 0.003 eV/Å, and found its force constants by perturbation theory, at 500 eV and Γ. They were interpolated to 4×4×4 wavevectors, with the long-ranged forces of the Born charges. A mode's diffusivity sums its couplings to the others by the heat flux, and we gave that sum's delta function a Gaussian's standard deviation of 1.2 to 1.3 meV, which is four spacings of the lower half of the modes. The modes have Bose–Einstein statistics, and the structure is frozen at every temperature. Anharmonicity, the long free paths of sound waves, any electrons' heat and a film's interfaces are left out.", "known_error": "It usually reads low, and it failed its check on films. For about 55 bulk oxide glasses at room temperature, it gave a median 0.8 of the measured value, and 0.65 to 1.1 for eight in ten. About a quarter of those were measured as diffusivities, which we multiplied by our own heat capacities. For 19 oxide and nitride films the median was 0.8 too, but that range was 0.5 to 1.6, and it predicted the changes between one laboratory's films no better than assuming none. In–Zn and In–Ga–Zn oxides read 0.45 to 0.75, and no oxide of Hf or Zr could be checked. Other temperatures are nearly unchecked, and the cold values can be much lower still, as Si₃N₄'s was at 100 K.", "numerical_tests": "In tests on three to fourteen oxide cells each, other k-points, a higher cutoff or HSE06 moved the value at 300 K by under 2%. Twice the atoms moved Al₂O₃'s by 2%, and SiO₂'s by −1 ± 8%. VASP's force constants, with our own sum, agreed within 3% in two cells.", "cautions": ["Some of these results are doubtful; see the notes after them."], "at_300_k_w_per_m_k": 0.873, "its_standard_error_over_the_cells": 0.008, "by_cell_at_300_k_w_per_m_k": {"1": 0.881, "2": 0.89, "3": 0.872, "4": 0.866, "5": 0.891, "6": 0.837}, "thermal_diffusivity_at_300_k_mm2_per_s": 0.34, "by_temperature_w_per_m_k": {"100 K": 0.404, "150 K": 0.573, "200 K": 0.705, "250 K": 0.802, "300 K": 0.873, "400 K": 0.962, "500 K": 1.01, "600 K": 1.04}, "notes_on_the_results": {"cautions": ["In cell 1, some interpolated modes away from Γ are imaginary, and are left out."]}}, "minimum_thermal_conductivity": {"method": "Cahill and Pohl's formula, for comparison, with the speeds of sound from Voigt's averages of VASP's r²SCAN+rVV10 elastic constants. For those a learned potential proposed how the ions follow a strain.", "known_error": "For about 75 oxides and nitrides, the value at 300 K was a median 1.0 times the measured one, and 0.7 to 1.6 for eight in ten. Such cells' Young's moduli average about a fifth under the measured ones, so the speeds are probably a tenth low.", "longitudinal_and_transverse_speeds_km_per_s": [5.26, 2.78], "at_300_k_w_per_m_k": 1.0, "at_high_temperature_w_per_m_k": 1.2}, "thermodynamics": {"method": "Our harmonic sums over the same r²SCAN+rVV10 modes of our DFT code, at constant volume.", "known_error": "They weren't checked against measurements. They leave out anharmonicity, expansion, the glass transition and the configurational entropy.", "heat_capacity_j_per_g_k": {"100 K": 0.127, "150 K": 0.195, "200 K": 0.25, "250 K": 0.292, "300 K": 0.323, "400 K": 0.363, "500 K": 0.386, "600 K": 0.4}, "vibrational_entropy_at_300_k_j_per_k_and_mole_of_atoms": 18.9, "zero_point_energy_mev_per_atom": 71.3}, "vibrations": {"method": "Our sums over the same harmonic r²SCAN+rVV10 modes and Allen–Feldman diffusivities of our DFT code, with the cells pooled. A participation ratio is 1 where all atoms share a mode's energy equally.", "known_error": "They weren't checked against measurements. In four cells of various glasses, VASP's wavenumbers agreed within about 5 cm⁻¹ (root mean square). So small a cell describes the lowest band poorly, and overstates a localised mode's participation ratio.", "columns": ["per cent of the modes", "their mean diffusivity in mm²/s", "per cent of the conductivity at 300 K", "their mean participation ratio at Γ", "per cent of the infrared intensity at Γ, by the Born charges of every cell"], "by_wavenumber_per_cm": {"0 to 50": [1.5, 0.925, 5.5, 0.16, 0.1], "50 to 100": [6.9, 0.494, 13.3, 0.21, 0.8], "100 to 150": [9.2, 0.388, 13.7, 0.24, 1.5], "150 to 200": [8.1, 0.34, 10.3, 0.31, 2.7], "200 to 250": [7.7, 0.281, 7.9, 0.37, 6.7], "250 to 300": [7.3, 0.289, 7.2, 0.37, 10.8], "300 to 350": [6.9, 0.311, 7.0, 0.37, 13.2], "350 to 400": [7.3, 0.315, 7.0, 0.37, 12.3], "400 to 450": [7.4, 0.321, 6.7, 0.36, 11.2], "450 to 500": [7.1, 0.321, 5.9, 0.37, 10.2], "500 to 550": [6.8, 0.292, 4.8, 0.34, 8.2], "550 to 600": [5.8, 0.267, 3.4, 0.31, 6.9], "600 to 650": [4.5, 0.263, 2.3, 0.28, 3.9], "650 to 700": [3.6, 0.291, 1.9, 0.29, 2.6], "700 to 750": [3.8, 0.27, 1.6, 0.26, 3.4], "750 to 800": [3.1, 0.215, 0.9, 0.18, 2.2], "800 to 850": [2.0, 0.154, 0.4, 0.09, 1.5], "850 to 900": [0.9, 0.074, 0.1, 0.04, 1.0], "900 to 950": [0.3, 0.052, 0.0, 0.03, 0.4]}}, "dielectric_response": {"method": "Perturbation theory in r²SCAN+rVV10 by our DFT code, on a shifted 2×2×2 mesh, with the ions' part from the harmonic modes at Γ. One soft mode can dominate that part in a cell, so these are medians over every cell.", "known_error": "These weren't themselves checked against measurements. In 356 oxide cells both constants were a median 2% above those of a method in VASP, whose static constant erred by about 25% against measured oxides. That one was 1.6 to 1.8 times too high for five of nine films with much La or Zr, and only 0.4 to 0.6 of the four highest measured constants, those of Nb₂O₅, SrTa₂O₆, LaLuO₃ and a bismuth borate.", "electronic_dielectric_constant": 4.29, "static_dielectric_constant": 18.8, "mean_born_charges_e": {"Al": 3.07, "Hf": 4.94, "O": -2.43, "Zr": 5.05}}, "run_times": ["r²SCAN+rVV10 relaxation, perturbation theory with a field and Allen–Feldman sums in our DFT code, 6 runs (96 to 102 atoms): 650 to 783 s each on 16 vCPUs (AMD EPYC)."]}